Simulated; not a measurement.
{"formula": "KNpO2(NO3)3", "space_group": "C2/c", "property": "Bader charges", "method": {"name": "r²SCAN+U (U = 1 eV on Np), with Bader's analysis of the density", "program": "our DFT code", "known_error": "In our tests on over 100 crystals, our DFT code's and VASP's mean charges of an element differed by 0.01 e in the median, and by about 0.3 e at most, in perchlorates, where our DFT code's match a calculation with all the electrons."}, "notes": ["Sites are numbered by element in the order of the structure's list, and are given only where an element's atoms differ by 0.05 e or more.", "A Bader charge is not an oxidation state: in a salt it's usually smaller, and in an alloy it also counts how the atoms share the space.", "Our own script averages the atoms' charges, and gives any maximum of the density on a bond between two like atoms of a non-metal or metalloid to those atoms.", "The values leave out spin–orbit coupling.", "The remaining notes are on the crystal's structure and ground state.", "The ground state's moments on neptunium are the spins alone, without the orbital moments that spin–orbit coupling brings. The real moments on neptunium, and their order, may be quite different, or they may vanish.", "An order of f orbitals can distort a crystal far more here than it really does.", "With spin–orbit coupling a gap in r²SCAN+U is usually too narrow, so it needn't be nearer the real one than the gap without.", "r²SCAN+U can choose the wrong magnetic order, or give one to a crystal that really has none."], "caution": "The crystal's structure or ground state is in some doubt; see the notes after the results.", "values": {"mean_charges_e": {"K": 0.92, "Np": 2.9, "N": 0.89, "O": -0.59}, "charges_of_unlike_sites_e": {"O1": -0.47, "O2": -0.56, "O3": -0.84, "O4": -0.58, "O5": -0.58, "O6": -0.46}, "mean_basin_volumes_Å3": {"K": 21.0, "Np": 14.5, "N": 6.1, "O": 15.7}}, "structure": {"cell": {"a": 13.43, "b": 9.684, "c": 7.818, "beta": 115.92}, "sites": [["K", "4c", 0.25, 0.25, 0], ["Np", "4e", 0, 0.2313, 0.25], ["N", "4e", 0, 0.529, 0.25], ["N", "8f", 0.1649, 0.0784, 0.5703], ["O", "4e", 0, 0.6541, 0.25], ["O", "8f", 0.0686, 0.4587, 0.3895], ["O", "8f", 0.0959, 0.232, 0.1556], ["O", "8f", 0.098, 0.0193, 0.4171], ["O", "8f", 0.1501, 0.2076, 0.5795], ["O", "8f", 0.2374, 0.0157, 0.6985]], "relaxed_in": "r²SCAN+U (U = 1 eV on Np)", "starting_structure": "a calculated one from the Materials Project"}, "ground_state": {"method": "r²SCAN+U", "program": "our DFT code", "energy_above_hull_meV_per_atom": 0, "magnetic_order": "ferromagnetic", "kind_of_order_is_decided_in_this_method": false}, "notes_on_the_results": {"notes": ["The remaining notes are on the crystal's structure and ground state.", "The crystal's relaxation began in space group R-3c with 32 atoms in the primitive cell, and didn't keep that symmetry.", "The magnetic order is undecided, since the lowest states are too close to rank with confidence."]}, "run_times": {"this_property": ["Our DFT code, r²SCAN+U single point with Bader charges (32 atoms, 80 k-points, spin-polarised): 68 s on 16 vCPUs (AMD EPYC)."]}}